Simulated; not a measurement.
{"formula": "AgGaO2", "space_group": "P6_3/mmc", "property": "Bader charges", "method": {"name": "r²SCAN, with Bader's analysis of the density", "program": "our DFT code", "known_error": "In our tests on over 100 crystals, our DFT code's and VASP's mean charges of an element differed by 0.01 e in the median, and by about 0.3 e at most, in perchlorates, where our DFT code's match a calculation with all the electrons."}, "notes": ["A Bader charge is not an oxidation state: in a salt it's usually smaller, and in an alloy it also counts how the atoms share the space.", "Our own script averages the atoms' charges, and gives any maximum of the density on a bond between two like atoms of a non-metal or metalloid to those atoms.", "The remaining notes are on the crystal's structure and ground state.", "r²SCAN puts Cu's and Ag's filled d levels too high, so such a compound's gap is typically 0.8 to 1.5 eV too narrow, and can close."], "values": {"mean_charges_e": {"Ag": 0.52, "Ga": 1.99, "O": -1.26}, "mean_basin_volumes_Å3": {"Ag": 17.8, "Ga": 7.0, "O": 11.5}}, "structure": {"cell": {"a": 2.984, "c": 12.418}, "sites": [["Ag", "2c", "1/3", "2/3", 0.25], ["Ga", "2a", 0, 0, 0], ["O", "4f", "1/3", "2/3", 0.0808]], "relaxed_in": "r²SCAN", "starting_structure": "a calculated one from the Open Quantum Materials Database"}, "ground_state": {"method": "r²SCAN", "program": "our DFT code", "energy_above_hull_meV_per_atom": 0, "magnetic_order": "none"}, "run_times": {"this_property": ["Our DFT code, r²SCAN single point with Bader charges (8 atoms, 441 k-points): 5 s on 4 vCPUs (AMD EPYC)."]}}